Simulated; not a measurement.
{"formula": "Sr6Sc2Al4O15", "space_group": "C2", "property": "piezoelectric response", "method": {"name": "r²SCAN, from the Berry phases and stresses of strained cells, the Born charges and the vibrations at Γ, at 0 K", "program": "dft", "known_error": "In our tests of r²SCAN on three crystals like wurtzite, d₃₃ was 2 to 20% from the measured one, and a soft crystal's coefficients, or those whose electrons' and atoms' parts largely cancel, can be much further off."}, "notes": ["The coefficients are the independent ones of one domain, in Voigt's notation, with x along a and y in the plane of a and b. e is for a held strain, and d for a free crystal. Both change sign in the inverted crystal.", "The remaining notes are on the crystal's structure and ground state.", "The gap in r²SCAN is typically 20 to 30% too narrow, by our tests."], "values": {"largest_longitudinal_e_C_per_m2": 0.54, "largest_longitudinal_d_pC_per_N": 3.3, "largest_shear_d_pC_per_N": 5.8, "size_of_hydrostatic_d_pC_per_N": 2.7, "largest_longitudinal_g_mV_m_per_N": 23.3, "largest_thickness_coupling_k2_percent": 1.0, "largest_shear_thickness_coupling_k2_percent": 1.5, "largest_clamped_film_e31f_C_per_m2": 0.3, "largest_harvesting_figure_GPa": 0.57, "e_C_per_m2": {"e14": -0.03, "e16": 0.35, "e21": 0.39, "e22": 0.43, "e23": 0.1, "e25": -0.1, "e34": 0.1, "e36": 0.11}, "d_pC_per_N": {"d14": -0.6, "d16": 5.7, "d21": 1.9, "d22": 1.8, "d23": -1.0, "d25": -1.3, "d34": 1.2, "d36": 1.8}, "elastic_constants_GPa": {"C11": 191, "C12": 59.4, "C13": 91.6, "C22": 219, "C23": 67.6, "C33": 202, "C44": 75.6, "C55": 80.0, "C66": 61.4, "C15": -3.4, "C25": 3.2, "C35": -2.1, "C46": 1.9}}, "structure": {"cell": {"a": 17.215, "b": 5.626, "c": 7.559, "beta": 91.33}, "sites": [["Sr", "2a", 0, 0, 0], ["Sr", "2b", 0, 0.9401, 0.5], ["Sr", "4c", 0.1621, 0.5464, 0.9722], ["Sr", "4c", 0.1736, 0.5268, 0.4983], ["Sc", "4c", 0.1583, 0.0263, 0.2489], ["Al", "4c", 0.0153, 0.5007, 0.2283], ["Al", "4c", 0.1923, 0.0352, 0.7552], ["O", "2a", 0, 0.4846, 0], ["O", "4c", 0.0549, 0.2225, 0.2779], ["O", "4c", 0.0707, 0.6064, 0.6894], ["O", "4c", 0.0874, 0.7222, 0.2537], ["O", "4c", 0.1401, 0.03, 0.9535], ["O", "4c", 0.1616, 0.0296, 0.5303], ["O", "4c", 0.2383, 0.3012, 0.2278], ["O", "4c", 0.2472, 0.3006, 0.7664]], "relaxed_in": "r²SCAN", "starting_structure": "a guess, made by putting other elements into another crystal's structure, and relaxing or resizing it with learned potentials"}, "ground_state": {"method": "r²SCAN", "program": "dft", "energy_above_hull_meV_per_atom": 0, "magnetic_order": "none"}, "notes_on_the_results": {"notes": ["The longitudinal e is largest in size along (x, y, z) = (0.67, 0.75, 0.00), at +0.54 C/m². Of that, −0.01 comes from the electrons with the atoms held, and +0.55 from the atoms' shifts.", "A plate's most nearly longitudinal thickness vibration has a coupling k² of up to 1.0%, with the plate's normal along (x, y, z) = (0.73, 0.68, −0.06). Along it, the static permittivity with the cell held is 16.2, and the stiffness against stretching is 193 GPa. A shear thickness vibration's k² is up to 1.5%, with the normal along (x, y, z) = (1.00, 0.00, 0.05). Its motion is along (x, y, z) = (0.00, 1.00, 0.00), with an e of 0.35 C/m² in size and a stiffness at zero field of 61.6 GPa. The static permittivity along that normal is 14.8.", "In a film that its substrate holds in the plane, the transverse coefficient e₃₁,f, which is the charge on its faces for a stretch in the plane, is up to 0.30 C/m² in size, with the film's normal along b. With that normal, e₃₁,f is +0.30 C/m² for a stretch along (x, y, z) = (0.95, 0.00, −0.31), against −0.07 for one across that. Of the +0.30, −0.09 comes from the electrons with the atoms held, and +0.39 from the atoms' shifts, to which the vibration at 219 cm⁻¹ (73% O and 11% Sc, by kinetic energy) gives +0.22. The harvesting figure e₃₁,f²/ε is up to 0.57 GPa, with the normal along b, where the film's relative permittivity is 18.3.", "In size, the largest longitudinal d is 3.3 pC/N, along (x, y, z) = (0.75, 0.66, 0.00). The largest voltage coefficient g of a plate with electrodes on its faces, which is d over the free crystal's permittivity, both along its normal, is 23.3 mV m/N, along (x, y, z) = (0.78, 0.62, −0.06). The largest shear coefficient of any cut is 5.8 pC/N in size, with the field along (x, y, z) = (0.99, 0.00, 0.13), and the shear in a plane that contains the field. The hydrostatic coefficient, which is the polarisation that an equal pressure on all sides gives, is 2.7 pC/N in size. For a field along the polar axis, in whichever sense gives the larger result, the least of the three principal strain coefficients is −1.1 pC/N."]}, "run_times": {"this_property": ["r²SCAN DFPT Γ-point phonons, permittivity and Born charges with their ground state (27 atoms, 24 k-points, further k-points of its own for the field's response): 82 s on 16 vCPUs (Intel Xeon).", "r²SCAN single point with Berry-phase polarisation, 9 runs (27 atoms, 100 k-points): 13 to 20 s each on 16 vCPUs (AMD EPYC), summing to 2.4 min.", "Together these used 60 vCPU-minutes."]}}